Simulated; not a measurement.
{"property": "core-level binding energies and their shifts (XPS)", "surface": "bare monoclinic HfO₂(-111)", "species": "benzotriazole (benzotriazole), after a reaction on the surface. It is split into C6H4N3 (bonded to the surface's Hf) and H (bonded to the surface's O). Within the adsorbate 1 N–H bond opened.", "structure_from": "r²SCAN+rVV10 in our DFT code relaxed it, after a search with a learned potential. That search was for the whole adsorbate and met this product on the way, so other products may lie lower, and the barrier to it wasn't calculated. In that functional it lies at -2.60 eV from the clean slab and the free adsorbate.", "series": ["Core levels of the products of the adsorption of aromatic rings on bare monoclinic HfO₂(-111), changing the ring", "Core levels of the products of the adsorption of benzotriazole on bare oxides, changing the oxide", "Core levels of the products of the adsorption of benzotriazole on monoclinic HfO₂(-111), changing how the surface is ended"], "slab": "The slab was cut from the bulk crystal, with 3 trilayers, of which the lowest is held. Its back is bare and relaxed. Here its cell has 72 O, 36 Hf, 6 C, 3 N and 5 H in all, on 1.31 nm², which makes 0.76 of the added species per nm².", "definition": "A binding energy is the energy that takes one electron out of that atom's core shell, with the other electrons relaxed and the nuclei held, as in the main line of an X-ray photoelectron spectrum (XPS). It counts from the clean face's vacuum level, with the substrate's own lines held where they are on the clean face, as spectra are aligned in practice. A measured spectrum counts from the sample's Fermi level, and so lies several eV lower, so it's the distances between the lines here, the substrate's included, that compare with one. A shift is this line less the other, so that a positive one is a higher binding energy. Its initial-state part is the change in the depth of the shell's Kohn–Sham level without a hole, and its final-state part is the rest, which is negative where the hole is better screened. Satellites, multiplets and vibrations are left out.", "method": "Plane-wave PAW DFT in VASP 6.6.1, in r²SCAN, HSE06 and PBEsol, all on that one structure, with a cutoff of 450 eV, real-space projectors, Gaussian smearing of 0.05 eV, the Γ point, and the Coulomb kernel cut off across the vacuum. The PAW files are O, Hf_sv_GW, C, N_GW and H. Each energy is the difference of two self-consistent total energies, with and without the hole (ΔSCF). The hole is spherical and has no spin, and the rest of the core is frozen. The runs have no spin. The electron leaves the slab. Our own classical correction turns the thin slab, with a hole in every cell, into a thick solid with one hole. It treats the hole as a charge in a layered dielectric (after Komsa and Pasquarello, Phys. Rev. Lett. 110, 095505, 2013), whose permittivity is the slab's own answer to a field in r²SCAN. With a hole the bands' fillings are held, with few or no empty bands, so VASP's warnings of too few bands and of their order are expected. The energy is minimised until a step gains under 3 meV, or for at most 16 steps (twice, if those still gain over 30), in PBEsol from the ground state's orbitals, and then in each other functional from the last one's. That aims at the state which grows out of the ground state, though where the hole pulls an empty level down, electrons can drift into it. Charges are Bader's, from critic2, and count the hole's own. They're only a rough guide to a shift, since a hole makes its atom's basin swell, and the border between two atoms of one element moves easily. So a species' gain of Bader electrons overstates what the hole draws from the slab, most of all where its atom is bonded to the surface. A bond here is a distance within about 0.4 Å of the sum of two covalent radii.", "scale": "The calculation gives only differences, so each functional is made to match one measured line of each element, which no shift depends on: N 1s at 405.52 eV in NH3 gas (as given by Jana and Herbert, 2023); C 1s at 290.84 eV in CH4 gas (as given by Wang and Chong, 2025); Hf 4f7/2 at 14.2 eV from the Fermi level in hafnium (as given by the X-Ray Data Booklet), with HSE06 made to match r²SCAN on HfCl4 gas instead; O 1s at 539.9 eV in H2O gas (as given by Ozaki et al., 2016). ", "known_errors": "Our lab check was on OH, water and small molecules on oxides, half of them on TiO₂. r²SCAN missed 14 measured shifts between two lines of one element in one sample by 0.30 eV on average, or 11% of their mean size (HSE06 by 0.31 eV and PBEsol by 0.29 eV), and by 1.1 at most, and had the right sign in 14 of the 14 of 0.2 eV or more. It missed 4 distances between lines of unlike elements by 0.34 eV on average, or 0.16% (HSE06 by 0.26 eV and PBEsol by 0.53 eV), and by 0.5 at most. That met our own marks. It had no case like this one, with such a species on this sort of substrate, so these values' errors may be larger. A transition metal's own line in a compound is less sure: r²SCAN missed 6 measured shifts of Ti, Cr, Fe and Co between gases by 0.45 eV on average, or 18% (HSE06 by 0.30 eV). The scale of Hf is set in a metallic crystal, and carries over to other materials less well. On such scales r²SCAN's binding energies of gases were off from measurements by -0.1 to +0.1 eV for Sn, -1.2 to -0.3 eV for Ti, -1.1 to -0.3 eV for Cr, +0.3 to +0.4 eV for Fe and +0.2 to +0.9 eV for Co (at most 0.3%), and no other element was tested. A distance between such a line and another element's has that error too, and shifts between like compounds should be surer. On the molecules by which we chose the PAW files, r²SCAN's shifts differed on average from those of all-electron PySCF, whose whole core relaxes, by 0.04 eV for N (1%; 8 molecules; 0.02 eV in the final-state part alone), 0.05 eV for C (1%; 10 molecules; 0.03 eV in the final-state part alone), 0.04 eV for Hf (2%; 3 molecules; 0.25 eV in the final-state part alone) and 0.03 eV for O (2%; 8 molecules; 0.05 eV in the final-state part alone). In tests on a few insulators and semiconductors, a line moved by 0.03 eV on average and 0.16 at most with the holes twice as far apart, at the same coverage (21 holes, in PBEsol); by 0.03 eV on average and 0.10 at most with a thicker slab (9 holes, in PBEsol); by 0.01 eV on average and 0.08 at most with a finer k-mesh (15 holes, in PBEsol); by 0.03 eV on average and 0.13 at most with a cutoff of 600 eV and exact projectors (9 holes, in r²SCAN). Between our thin slabs of one compound, the distance of the substrate's own lines from each other varies by up to about 0.4 eV (0.7 in SrTiO₃). No shift of a surface species from a free molecule was checked against measurements, and such a one also has the error of the face's vacuum level. The lines are for this coverage, and include the field of the species in the other cells. In three PBEsol tests outside metals, a quarter of the coverage moved a line by 0.14 to 0.37 eV, or 14 to 27% of the species' change to the vacuum level. A line also depends on its structure: bonds 0.02 Å shorter moved one molecule's Hf 4f by 0.22 eV.", "substrate": {"about": "Its own lines are of a hole on one atom near the clean slab's middle, which is only 4 Å under its outermost atoms, moved by their initial-state shifts to the mean of that element's atoms there.", "binding_energy_eV": {"Hf 4f7/2": {"r²SCAN": 21.57, "HSE06": 21.54, "PBEsol": 21.24}, "O 1s": {"r²SCAN": 535.48, "HSE06": 535.48, "PBEsol": 535.65}}, "standard_deviation_of_those_atoms'_levels_in_r²SCAN_eV": {"Hf": 0.1, "O": 0.33}, "electronic_permittivity_in_the_slab's_middle_in_r²SCAN": 4.5, "change_of_the_vacuum_level_from_the_clean_face's_in_r²SCAN_eV": -0.33}, "lines": [{"line": "N 1s", "atom": "N1", "which_is": "N in C6H4N3, bonded to C and N, and to Hf of the surface", "atoms_like_it_with_itself": 1, "bond_lengths_ang": {"C": [1.36], "N": [1.37], "surface Hf": [2.27]}, "height_over_the_clean_face's_outermost_heavy_atom_ang": 0.8, "binding_energy_eV": {"r²SCAN": 404.41, "HSE06": 404.5, "PBEsol": 404.53}, "shifts": [{"from": "free benzotriazole's N bonded to N and C", "eV": {"r²SCAN": -0.77, "HSE06": -0.82, "PBEsol": -0.74}, "initial-state_part_in_r²SCAN_eV": 0.86, "final-state_part_in_r²SCAN_eV": -1.63}], "in_r²SCAN": {"bader_charge_without_and_with_the_hole_e": [-0.89, -0.88], "species'_gain_of_bader_electrons_with_the_hole": 0.2, "correction_for_the_hole's_images_already_included_eV": 2.67}}, {"line": "C 1s", "atom": "C2", "which_is": "C in C6H4N3, bonded to N and 2 C", "atoms_like_it_with_itself": 2, "bond_lengths_ang": {"N": [1.36], "C": [1.4, 1.41]}, "height_over_the_clean_face's_outermost_heavy_atom_ang": 2.6, "binding_energy_eV": {"r²SCAN": 290.25, "HSE06": 290.31, "PBEsol": 290.33}, "shifts": [{"from": "free benzotriazole's C bonded to N and 2 C (the mean of 2 such atoms, at 291.48 eV in r²SCAN, which lie from 291.17 to 291.79)", "eV": {"r²SCAN": -1.23, "HSE06": -1.24, "PBEsol": -1.25}, "initial-state_part_in_r²SCAN_eV": -0.07, "final-state_part_in_r²SCAN_eV": -1.16}], "in_r²SCAN": {"bader_charge_without_and_with_the_hole_e": [0.55, -0.82], "species'_gain_of_bader_electrons_with_the_hole": 0.15, "range_of_the_like_atoms'_initial-state_shifts_from_this_one_eV": [0.0, 0.29], "correction_for_the_hole's_images_already_included_eV": 2.78}}, {"line": "N 1s", "atom": "N3", "which_is": "N in C6H4N3, bonded to 2 N, and to Hf of the surface", "atoms_like_it_with_itself": 1, "bond_lengths_ang": {"N": [1.3, 1.37], "surface Hf": [2.35]}, "height_over_the_clean_face's_outermost_heavy_atom_ang": 1.1, "binding_energy_eV": {"r²SCAN": 405.23, "HSE06": 405.36, "PBEsol": 405.33}, "shifts": [{"from": "free benzotriazole's N bonded to 2 N", "eV": {"r²SCAN": -0.93, "HSE06": -0.94, "PBEsol": -0.9}, "initial-state_part_in_r²SCAN_eV": 0.58, "final-state_part_in_r²SCAN_eV": -1.51}], "in_r²SCAN": {"bader_charge_without_and_with_the_hole_e": [-0.26, -0.5], "species'_gain_of_bader_electrons_with_the_hole": 0.2, "correction_for_the_hole's_images_already_included_eV": 2.7}}, {"line": "N 1s", "atom": "N4", "which_is": "N in C6H4N3, bonded to N and C", "atoms_like_it_with_itself": 1, "bond_lengths_ang": {"N": [1.3], "C": [1.36]}, "height_over_the_clean_face's_outermost_heavy_atom_ang": 2.1, "binding_energy_eV": {"r²SCAN": 404.18, "HSE06": 404.31, "PBEsol": 404.24}, "shifts": [{"from": "free benzotriazole's N bonded to N and C", "eV": {"r²SCAN": -1.0, "HSE06": -1.01, "PBEsol": -1.02}, "initial-state_part_in_r²SCAN_eV": 0.43, "final-state_part_in_r²SCAN_eV": -1.43}], "in_r²SCAN": {"bader_charge_without_and_with_the_hole_e": [-0.61, -0.73], "species'_gain_of_bader_electrons_with_the_hole": 0.18, "correction_for_the_hole's_images_already_included_eV": 2.72}}, {"line": "C 1s", "atom": "C5", "which_is": "C in C6H4N3, bonded to H and 2 C", "atoms_like_it_with_itself": 4, "bond_lengths_ang": {"H": [1.08], "C": [1.38, 1.4]}, "height_over_the_clean_face's_outermost_heavy_atom_ang": 3.7, "binding_energy_eV": {"r²SCAN": 289.76, "HSE06": 289.81, "PBEsol": 289.81}, "shifts": [{"from": "free benzotriazole's C bonded to H and 2 C (the mean of 2 such atoms, at 290.67 eV in r²SCAN, which lie from 290.57 to 290.77)", "eV": {"r²SCAN": -0.91, "HSE06": -0.9, "PBEsol": -0.94}, "initial-state_part_in_r²SCAN_eV": 0.15, "final-state_part_in_r²SCAN_eV": -1.06}], "in_r²SCAN": {"bader_charge_without_and_with_the_hole_e": [-0.03, -1.21], "species'_gain_of_bader_electrons_with_the_hole": 0.14, "range_of_the_like_atoms'_initial-state_shifts_from_this_one_eV": [-0.12, 0.11], "correction_for_the_hole's_images_already_included_eV": 2.89}}, {"line": "Hf 4f7/2", "atom": "Hf6", "which_is": "surface Hf bonded to 6 O, and to N of the species", "atoms_like_it_with_itself": 2, "bond_lengths_ang": {"O": [2.05, 2.13, 2.13, 2.17, 2.19, 2.21], "species N": [2.27]}, "height_over_the_clean_face's_outermost_heavy_atom_ang": -1.3, "binding_energy_eV": {"r²SCAN": 21.49, "HSE06": 21.48, "PBEsol": 21.16}, "shifts": [{"from": "the substrate's own line", "eV": {"r²SCAN": -0.07, "HSE06": -0.05, "PBEsol": -0.07}, "initial-state_part_in_r²SCAN_eV": -0.08, "final-state_part_in_r²SCAN_eV": 0.01}], "in_r²SCAN": {"bader_charge_without_and_with_the_hole_e": [2.64, 2.76], "range_of_the_like_atoms'_initial-state_shifts_from_this_one_eV": [0.0, 0.16], "correction_for_the_hole's_images_already_included_eV": 2.36}}, {"line": "O 1s", "atom": "O7", "which_is": "surface O bonded to H and 2 Hf", "atoms_like_it_with_itself": 1, "bond_lengths_ang": {"H": [0.96], "Hf": [2.16, 2.17]}, "height_over_the_clean_face's_outermost_heavy_atom_ang": 0.1, "binding_energy_eV": {"r²SCAN": 536.99, "HSE06": 536.98, "PBEsol": 537.01}, "shifts": [{"from": "the substrate's own line", "eV": {"r²SCAN": 1.5, "HSE06": 1.49, "PBEsol": 1.36}, "initial-state_part_in_r²SCAN_eV": 0.32, "final-state_part_in_r²SCAN_eV": 1.18}], "in_r²SCAN": {"bader_charge_without_and_with_the_hole_e": [-1.29, null], "correction_for_the_hole's_images_already_included_eV": 2.42}}], "agreement_of_the_functionals": {"shifts_whose_sign_they_agree_on": 6, "shifts_whose_sign_they_disagree_on": 0, "other_shifts_within_0.1_eV_of_zero_in_one_or_more": 1, "their_mean_span": "0.05 eV, or 6% of the shifts' mean size"}, "clean_face's_top_atoms'_binding_energies_in_r²SCAN_eV": ["O bonded to 2 Hf, 0.0 Å deep: 534.35", "Hf bonded to 6 O, 1.4 Å deep: 21.67", "O bonded to 3 Hf, 0.5 Å deep: 535.17", "Hf bonded to 7 O, 1.4 Å deep: 21.33", "O bonded to 4 Hf, 2.2 Å deep: 535.37", "O bonded to 3 Hf, 1.0 Å deep: 535.04", "O bonded to 3 Hf, 2.5 Å deep: 535.28"], "structure": {"about": "In Å, with z along the outward normal. The atoms with lines are numbered, and the rest of the species and the slab's nearest atoms follow.", "cell_ang": [[11.87, 0.0, 0.0], [-4.945, 11.033, 0.0], [0.0, 0.0, 24.0]], "atoms": ["N1 0.00 0.00 0.00", "C2 0.01 1.20 1.87", "N3 1.25 0.46 0.30", "N4 1.28 1.17 1.39", "C5 -0.53 1.83 2.99", "Hf6 -0.35 -0.83 -2.08", "O7 4.29 -0.22 -0.65", "C -2.70 0.96 2.32", "C -1.89 1.72 3.19", "C -0.81 0.46 0.98", "C -2.18 0.31 1.22", "H -3.76 0.88 2.53", "H -2.35 2.20 4.04", "H 0.10 2.40 3.67", "H -2.80 -0.34 0.61", "H 4.14 -0.80 0.10", "O -2.30 -1.34 -1.67", "O 0.86 0.73 -2.87", "O 0.00 -2.84 -2.68", "Hf 2.57 0.69 -1.62", "Hf 5.36 -1.12 -2.31", "O 1.67 -1.35 -1.53", "O -1.57 0.98 -2.18", "O -0.77 -0.92 -4.26", "O 3.65 -0.15 -3.18", "O 1.54 2.59 -1.30", "O 3.96 2.27 -1.68", "O 4.15 -2.72 -1.81", "Hf -3.53 0.40 -1.94", "O 7.13 -1.17 -1.21", "O 6.29 0.83 -2.70", "Hf 0.36 -2.75 -4.77", "Hf 0.52 0.67 -5.02", "Hf -0.34 2.63 -2.23", "O -1.42 3.39 -0.78", "Hf 2.10 -3.32 -1.94", "O 1.64 -1.17 -4.96"]}, "run_times": ["the ground state of a slab in VASP, in PBEsol and then r²SCAN and then HSE06, with its answer to a field (122 atoms): 3,658 s on 16 vCPUs (AMD EPYC).", "a core hole of a slab in VASP, in PBEsol and then r²SCAN and then HSE06, 7 runs (122 atoms): 1,893 to 2,647 s each on 16 vCPUs (AMD EPYC, Intel Xeon)."]}